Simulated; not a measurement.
{"formula": "Ag5SiO4", "space_group": "Pnnm", "property": "spin–orbit splittings at the band edges", "method": {"name": "r²SCAN with spin–orbit coupling", "program": "dft", "known_error": "In our tests on 11 semiconductors with no atom heavier than tellurium, r²SCAN's split-off energies were typically 5% under the measured ones (in Carrier and Wei, arXiv:cond-mat/0403409), while its gaps are usually too narrow, and its spin splittings have had only one test against measurement (Sakano et al., arXiv:1205.3005)."}, "notes": ["The bands, and so the gap, were made self-consistent with spin–orbit coupling, with no atom moved.", "The crystal has an inversion, which with time reversal keeps every level twofold, so no band's spins are split.", "Coordinates of k are in the reciprocal axes of the conventional cell.", "The remaining notes are on the crystal's structure and ground state.", "r²SCAN puts Cu's and Ag's filled d levels too high, so such a compound's gap is typically 0.8 to 1.5 eV too narrow, and can close."], "values": {"r²SCAN_gap_without_the_coupling_eV": 0.84, "r²SCAN_gap_with_the_coupling_eV": 0.83, "valence_top_at": "Γ", "conduction_bottom_at": "zone-boundary point k = (0.5, 0.5, 0)", "valence_spin_splitting_meV": 0, "valence_spin_splitting_coefficient_α_eV_Å": 0, "conduction_spin_splitting_meV": 0, "conduction_spin_splitting_coefficient_α_eV_Å": 0}, "structure": {"cell": {"a": 8.962, "b": 10.036, "c": 6.3}, "sites": [["Ag", "4g", 0.2068, 0.09, 0], ["Ag", "8h", 0.0658, 0.879, 0.2207], ["Ag", "8h", 0.1085, 0.3788, 0.264], ["Si", "4g", 0.2383, 0.6193, 0], ["O", "4g", 0.2638, 0.4562, 0], ["O", "4g", 0.3995, 0.6983, 0], ["O", "8h", 0.1465, 0.6581, 0.2168]], "relaxed_in": "r²SCAN", "starting_structure": "a calculated one from the Materials Project"}, "ground_state": {"method": "r²SCAN", "program": "dft", "energy_above_hull_meV_per_atom": 8, "magnetic_order": "none"}, "notes_on_the_results": {"notes": ["Without the coupling, neither edge is a threefold level that lies clear of the other bands, so no split-off energy is given."]}, "run_times": {"this_property": ["r²SCAN+SOC single point with band energies (40 atoms, 24 k-points, with a search for the band edges over many further k-points): 74 s on 16 vCPUs (AMD EPYC)."]}}